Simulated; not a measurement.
{"formula": "ZrNb5", "space_group": "Cmmm", "property": "optical response and colour of a metal", "method": {"name": "r²SCAN", "program": "dft", "known_error": "In our tests on 21 metals, its reflectance near 633 nm missed the measured one by 4 percentage points in the median, but by 19 to 28 in copper, TiN and AuAl₂, and in an earlier test by 38 in VN."}, "notes": ["The spectrum is that of independent particles, without local fields or spin–orbit coupling. The free electrons' damping isn't calculated, but taken as 0.1 eV. The transitions between bands are smeared by 0.1 eV, and their lifetimes, which would smooth peaks and dips, are left out.", "A reflectance is a flat surface's at normal incidence, and the colour is that of its mirror reflection in daylight. They and ε are means over polarisations. The film is free-standing and has that mean ε, and the sunlight is AM1.5G. The sphere is far smaller than the wavelength, and a value for a range is a mean over photon energy.", "The lowest plasmon is taken as the first energy at which ε₁ rises through zero with an ε₂ under 2, or under 5 if that zero is sharp. The strongest peak of energy loss can lie far higher. Over 8 eV ε₁ often grazes zero, so the plasmon can be many eV wide, and another zero could have counted. Its energy hasn't been tested against measurement."], "values": {"unscreened_plasma_energy_of_free_electrons_eV": 6.6, "least_unscreened_plasma_energy_over_polarisations_eV": 6.2, "polarisation_of_plasmon_and_onset": "along c", "lowest_plasmon_eV": 10.3, "interband_onset_eV": null, "reflectance_percent": {"450 nm": 53, "550 nm": 52, "633 nm": 59, "650 nm": 61}, "permittivity_at_633_nm": {"ε1": -6.0, "ε2": 15}, "interband_ε2": {"0.5 eV": 121, "0.75 eV": 60, "1 eV": 31, "1.25 eV": 22, "1.5 eV": 18, "2 eV": 14, "3 eV": 17, "5 eV": 17}, "plasmonic_quality_−ε1/ε2_at_633_nm": 0.41, "colour_CIELAB": {"L*": 78, "a*": 4, "b*": 0, "C*": 4}, "sunlight_absorbed_by_an_opaque_piece_percent": 30, "daylight_through_a_10_nm_film_percent": 26, "width_of_hyperbolic_range_eV": 0.0, "absorption_of_a_small_sphere_in_water_um2_per_um3": {"400 to 700 nm": 15, "700 to 1350 nm": 3.4}, "mean_interband_ε2_from_800_to_2500_nm": 43}, "structure": {"cell": {"a": 4.813, "b": 13.999, "c": 3.347}, "sites": [["Zr", "2a", 0, 0, 0], ["Nb", "2c", 0.5, 0, 0.5], ["Nb", "4i", 0, 0.3347, 0], ["Nb", "4j", 0, 0.1772, 0.5]], "relaxed_in": "r²SCAN", "starting_structure": "a calculated one from the Alexandria database"}, "ground_state": {"method": "r²SCAN", "program": "dft", "energy_above_hull_meV_per_atom": 59, "magnetic_order": "none"}, "notes_on_the_results": {"notes": ["The free electrons' plasma energy is 6.60 eV (6.2 along a, 6.4 along b and 7.2 along c). The plasmon is given for light polarised along c, where the crystal conducts best. That polarisation's ε₁ first rises through zero at 4.14 eV, but with an ε₂ of 16 that is too damped to count as a plasmon. The lowest zero that is sharp, or has little loss, is the plasmon at 10.30 eV.", "Up to 8 eV, the mean ε₂ of the transitions between bands has a local peak of 20 at 4.6 eV. For light polarised along c, the ε₂ of the transitions between bands is already over 1 at 0.3 eV, the lowest energy that is looked at, so no onset is given. A clear window, in which it stays under 1 just above the plasmon, is looked for only where the plasmon lies under 5 eV.", "At 633 nm, depending on the polarisation, it reflects 63% along a, 56% along b and 58% along c, a contrast of 7 points.", "The absorption of a small sphere of it in water has no strong, clear peak between 0.5 and 5 eV. The sphere's plasmon needs ε₁ near −3.5 and a small ε₂.", "From 3.84 eV to 4.13 eV, ε₁ is negative for one polarisation and positive for another, and that is the widest of several such stretches. But to count as hyperbolic it has to be larger in size than ε₂ in both, and no such range is 0.05 eV wide. Within that stretch it comes nearest at 3.97 eV, where ε is 0.40 + 15i along a, −0.41 + 16i along b and −0.07 + 16i along c."]}, "run_times": {"this_property": ["r²SCAN single point with independent-particle optics (6 atoms, 560 k-points, 140-point k-mesh for the optics, 106 bands, k·p interpolation between the k-points): 70 s on 4 vCPUs (Intel Xeon)."]}}